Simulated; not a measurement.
{"formula": "Sr4ZnN", "space_group": "C2/m", "property": "plasma frequency and Fermi velocity", "method": {"name": "r²SCAN+rVV10", "program": "The DFT code and BoltzTraP2 26.3.1", "known_error": "In our tests on 28 metals, its plasma frequencies missed the measured ones by 13% in the median and were mostly too high, most of all in the magnets Fe and FeSn, at 1.7 and 2.6 times the measured."}, "notes": ["BoltzTraP2 interpolated the bands from 523 irreducible k-points. The sums over the Fermi surface are at 300 K, without spin–orbit coupling. The plasma frequency is Drude's, unscreened. All electrons are taken to have one mean free path λ, which isn't calculated. Correlations that make electrons heavier are left out.", "These are the figures of the magnetic order that is given, and can change much with that order."], "values": {"plasma_frequency_eV": 1.18, "rms_fermi_velocity_1e5_m_per_s": 2.03, "resistivity_times_mean_free_path_1e-16_ohm_m2": 77.0, "lowest_plasma_frequency_eV": 0.89, "highest_plasma_frequency_eV": 1.38, "resistivity_times_mean_free_path_along_best_axis_1e-16_ohm_m2": 52.4, "resistivity_times_mean_free_path_along_worst_axis_1e-16_ohm_m2": 144}, "structure": {"cell": {"a": 15.312, "b": 5.159, "c": 11.929, "beta": 114.51}, "sites": [["Sr", "4i", 0.0747, 0, 0.4143], ["Sr", "4i", 0.1115, 0, 0.9249], ["Sr", "4i", 0.279, 0, 0.7494], ["Sr", "4i", 0.3974, 0, 0.305], ["Zn", "4i", 0.2886, 0, 0.4858], ["N", "4i", 0.1036, 0, 0.7185]], "relaxed_in": "r²SCAN+rVV10", "starting_structure": "a calculated one from the Alexandria database"}, "ground_state": {"method": "r²SCAN+rVV10", "program": "dft", "energy_above_hull_meV_per_atom": null, "magnetic_order": "antiferromagnetic", "kind_of_order_is_decided_in_this_method": false}, "notes_on_the_results": {"notes": ["The plasma frequency is 1.38 eV along b, 1.22 at 11° from the normal to the ab plane and 0.89 at 11° from a, with a root mean square of 1.18. On their own k-mesh, these sums have 0.46 states per eV and atom at the Fermi level.", "The resistivity times λ is 52.4 × 10⁻¹⁶ Ω m² along b, 77.3 at 11° from the normal to the ab plane and 144 at 11° from a, with a harmonic mean of 77.0.", "The remaining notes are on the crystal's structure and ground state.", "The magnetic order is undecided, since the lowest states are too close to rank with confidence. The spin density's absolute value adds up to 1.27 μB per formula unit, and the moments within atomic spheres, without their signs, to 0.10. Before it's relaxed, this state lies 8.6 meV per atom below the one without spin. Another pattern of the spins is too close in energy to rank, so the pattern is in doubt, and with it the bands near the Fermi level. DFT often gives a metal weak moments that the real one lacks, so this one's may not be real.", "The energy above the hull has no value, since the competing phases weren't searched for spins that no one atom holds, which could lower them too. The crystal's state without spin lies at least 101 meV per atom above the hull, by our list of measured and predicted phases in the same method, and perhaps much more."]}, "run_times": {"this_property": ["r²SCAN+rVV10 single point with band energies, 7 runs (24 atoms, 120 k-points, spin-polarised): from 2.1 min (bands at 32 k-points) to 22 min (bands at 320 k-points) on 16 vCPUs (Intel Xeon), summing to 45 min.", "BoltzTraP2, band interpolation and Boltzmann transport, 4 runs (24 atoms, 18 bands): from 4 s (32 irreducible k-points) to 5 s (523 irreducible k-points) on 4 vCPUs, summing to 17 s.", "Together these used 12 vCPU-hours."]}}